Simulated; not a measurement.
{"formula": "PbLa2Br2", "space_group": "P-3m1", "property": "band gap", "method": {"name": "HSE06, without phonons or spin–orbit coupling, but for the values that name the coupling", "program": "dft", "known_error": "In our tests on ten halides of Tl or Pb, HSE06 without spin–orbit coupling missed the measured gap by 0.3 eV on average, either way."}, "notes": ["The change that spin–orbit coupling makes to the gap is from HSE06 made self-consistent with it.", "In our tests on five halides of Tl or Pb, HSE06's gap with the coupling was 0.4 to 1.0 eV narrower than the measured one.", "The remaining notes are on the crystal's structure and ground state.", "The ground state's two gaps alone don't show whether spin–orbit coupling has inverted the bands."], "caution": "Some of these results are doubtful; see the notes after them.", "structure": {"cell": {"a": 4.614, "c": 9.538}, "sites": [["Pb", "1a", 0, 0, 0], ["La", "2d", "1/3", "2/3", 0.1918], ["Br", "2d", "1/3", "2/3", 0.64]], "relaxed_in": "r²SCAN+rVV10", "starting_structure": "a calculated one from the Open Quantum Materials Database"}, "values": {"band_gap_eV": 0.48, "gap_type": "indirect", "valence_top_at": "Γ", "conduction_bottom_at": "M", "least_direct_gap_eV": 0.82, "least_direct_gap_at": "M", "band_gap_with_spin_orbit_eV": 0.16, "least_direct_gap_with_spin_orbit_eV": 0.68}, "ground_state": {"method": "r²SCAN+rVV10", "program": "dft", "energy_above_hull_meV_per_atom": 11, "band_gap_eV": 0.42, "band_gap_with_spin_orbit_eV": 0.14, "magnetic_order": "none"}, "notes_on_the_results": {"notes": ["In so narrow a gap the coupling may have inverted the bands, which this calculation doesn't check."]}, "run_times": {"this_property": ["HSE06 single point with band energies (5 atoms, 108 k-points, bands at 3 k-points): 14 s on 16 vCPUs (AMD EPYC).", "HSE06+SOC single point (5 atoms, 108 k-points): 54 s on 16 vCPUs (AMD EPYC).", "HSE06+SOC single point with band energies (5 atoms, 108 k-points, bands at 7 k-points): 2.1 min on 16 vCPUs (AMD EPYC).", "Together these used 52 vCPU-minutes."]}}